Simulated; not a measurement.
{"formula": "LaPuH2I4", "space_group": "P-6m2", "property": "electric field gradients and quadrupole couplings", "method": {"name": "r²SCAN+rVV10", "program": "dft", "known_error": "In our tests on 74 crystals, none a known magnet or with a U, 83 quadrupole couplings lay typically 10% from the measured ones, but small ones can be far off, and in four salts with nearly degenerate d orbitals Fe's Mössbauer splittings were mostly 1.6 to 3 times too large."}, "notes": ["The gradients are for atoms at rest. Vzz is the tensor's principal value of largest size. A coupling is the size of eQVzz/h, for the isotope's tabulated quadrupole moment Q (Stone, IAEA, INDC(NDS)-0833, 2021). A site's number counts its element's sites in the structure's order.", "Spin–orbit coupling is left out, which can move the gradients at and beside Pu and I. In our tests it moved some heavy elements' by next to nothing, and Bi's in Bi₂Se₃ by over half.", "The gradients are those of the magnetic state, whose order, uneven filling of the orbitals or slight distortion can give a site a gradient or an asymmetry that the structure's symmetry forbids. Where it makes a site's atoms differ, the largest is given. An NQR line leaves out the hyperfine field of that order, which would split it.", "Our tests had no ²H.", "The remaining notes are on the crystal's structure and ground state.", "A partly filled 5f shell has several states in r²SCAN, and a calculation can end in one that is up to 0.1 eV per atom above the lowest, with another gap and another ranking of the magnetic orders.", "r²SCAN puts the filled 5f levels of plutonium too high and the empty ones too low, so the real gap may be much wider than r²SCAN's, as it was by 1.5 to 2 eV in our tests of three dioxides.", "With spin–orbit coupling a gap in r²SCAN+rVV10 is usually too narrow, so it needn't be nearer the real one than the gap without.", "r²SCAN+rVV10 can choose the wrong magnetic order, or give one to a crystal that really has none."], "caution": "The crystal's structure or ground state is in some doubt; see the notes after the results.", "structure": {"cell": {"a": 4.143, "c": 15.509}, "sites": [["La", "1a", 0, 0, 0], ["Pu", "1b", 0, 0, 0.5], ["H", "1c", "1/3", "2/3", 0], ["H", "1f", "2/3", "1/3", 0.5], ["I", "2h", "1/3", "2/3", 0.3631], ["I", "2i", "2/3", "1/3", 0.1424]], "relaxed_in": "r²SCAN+rVV10", "starting_structure": "a calculated one from the Open Quantum Materials Database"}, "values": {"sites": {"La": {"Vzz_1e21_V_per_m2": 5.81, "asymmetry": 0.01, "isotope": "139La", "quadrupole_coupling_size_MHz": 28.9, "highest_NQR_line_MHz": 6.2}, "Pu": {"Vzz_1e21_V_per_m2": null}, "H1": {"Vzz_1e21_V_per_m2": -0.37, "asymmetry": 0.0, "isotope": "2H", "quadrupole_coupling_size_MHz": 0.026, "highest_NQR_line_MHz": 0.019}, "H2": {"Vzz_1e21_V_per_m2": -0.35, "asymmetry": 0.06, "isotope": "2H", "quadrupole_coupling_size_MHz": 0.024, "highest_NQR_line_MHz": 0.019}, "I1": {"Vzz_1e21_V_per_m2": 6.72, "asymmetry": 0.16, "Vzz_axis": "at 53° to the line to its nearest atom, an H", "isotope": "127I", "quadrupole_coupling_size_MHz": 112, "highest_NQR_line_MHz": 33.4}, "I2": {"Vzz_1e21_V_per_m2": 8.17, "asymmetry": 0.01, "Vzz_axis": "along c", "isotope": "127I", "quadrupole_coupling_size_MHz": 136, "highest_NQR_line_MHz": 40.8}}}, "ground_state": {"method": "r²SCAN+rVV10", "program": "dft", "energy_above_hull_meV_per_atom": 5, "magnetic_order": "ferromagnetic", "kind_of_order_is_decided_in_this_method": false}, "notes_on_the_results": {"notes": ["In 10²¹ V/m², Vzz comes out as −12.2 (asymmetry 0.44) at Pu. That isn't given as a value, since the f shell may be partly filled, and this calculation can't be relied on for which of its orbitals are filled.", "By Löwdin's projections, I1's p orbital along the axis of Vzz holds 1.70 electrons, and the two across it 1.71 each on average; I2's p orbital along the axis of Vzz holds 1.71 electrons, and the two across it 1.75 each on average. These counts move charge from anions to cations, so they compare only between sites with like neighbours, and to about 0.03 electron. In our tests an imbalance of under 0.2 electron followed the gradient poorly.", "The remaining notes are on the crystal's structure and ground state.", "The ground state's moments on plutonium are the spins alone, without the orbital moments that spin–orbit coupling brings. The real moments on plutonium, and their order, may be quite different, or they may vanish.", "The magnetic order is undecided, since the lowest states are too close to rank with confidence.", "A distortion to a lower symmetry shifts atoms by up to 0.02 Å, which is averaged out in the structure that is given."]}, "run_times": {"this_property": ["r²SCAN+rVV10 single point with electric field gradients (8 atoms, 192 k-points, spin-polarised): 81 s on 16 vCPUs (AMD EPYC).", "r²SCAN+rVV10 single point (8 atoms, 192 k-points, spin-polarised): 87 s on 16 vCPUs (AMD EPYC).", "Together these used 45 vCPU-minutes."]}}